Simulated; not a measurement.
{"formula": "TiFe2", "space_group": "P6_3/mmc", "property": "magnetic moments under pressure", "method": {"name": "r²SCAN, from cells of slightly less and more volume with the shape and atoms relaxed, at 0 K", "program": "dft", "known_error": "In our tests of r²SCAN on three strongly magnetic metals, the net moment's fall with pressure was within 12% of the measured one in two of them, but three times too small in YFe₂, and in 29 crystals whose d ln m/d ln V was 1 or more, another meta-GGA found no magnetic order in half, and typically differed by a factor of two in the rest."}, "notes": ["The remaining notes are on the crystal's structure and ground state.", "A real form can lie above another if it is made at high pressure or temperature. DFT can also misrank two forms, as r²SCAN puts rutile above anatase, and hcp Co above bcc.", "r²SCAN puts the magnetic metals Cr, Fe and Co too low in energy beside many of their compounds, so one that has been made can seem unstable, most of all where that element is among its competing phases.", "r²SCAN can give a metal moments that are too large, or that the real one lacks, and can choose the wrong order."], "structure": {"cell": {"a": 4.844, "c": 7.852}, "sites": [["Ti", "4f", "1/3", "2/3", 0.0604], ["Fe", "2a", 0, 0, 0], ["Fe", "6h", 0.8311, 0.6622, 0.25]], "relaxed_in": "r²SCAN", "starting_structure": "a measured one from the Crystallography Open Database"}, "values": {"log_moment_slope_with_log_volume": 1.18, "hydrostatic_bulk_modulus_GPa": 145}, "measured": ["Measured: bulk modulus 193 GPa (powder, energy-dispersive XRD in diamond anvil cell)."], "ground_state": {"method": "r²SCAN", "program": "dft", "energy_above_hull_meV_per_atom": 7, "magnetic_order": "ferrimagnetic"}, "notes_on_the_results": {"notes": ["With 2% less and more volume (steps of 0.02 in ln V), and the shape and atoms relaxed, in the same magnetic order, the pressure changes by +3.03 and −2.77 GPa, which is a bulk modulus of 145 GPa. Each 1% of volume changes a by 0.33% and c by 0.34%.", "The integral of the spin density's size, which is 2.24 μB per atom, changes by −2.38% when squeezed and by +2.32% when stretched, so d ln m/d ln V is 1.18. The net moment changes by −0.039 and +0.040 μB per formula unit.", "The remaining notes are on the crystal's structure and ground state.", "The crystal lies 7 meV per atom above another structure of this formula, one built by analogy in space group Fd-3m."]}, "run_times": {"this_property": ["r²SCAN relaxation in a fixed cell, 5 runs (12 atoms, 700 k-points, spin-polarised): from 16 s (1 step) to 22 s (3 steps) on 16 vCPUs (AMD EPYC), summing to 97 s."]}}